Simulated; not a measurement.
{"formula": "ZnInGaO4", "space_group": "R3m", "property": "point defect", "of": {"defect": "Bi on In's site"}, "method": {"name": "r²SCAN supercell at one k-point, searched from several starting structures in PBEsol, corrected for its size, and set against HSE06's band edges, with the energies of the states that are stable or nearly so from a larger supercell of 175 atoms", "program": "VASP 6.6.1, with our DFT code for the band edges and the permittivity, and pydefect 0.10.1 for the correction", "known_error": "This sort of defect wasn't checked systematically, but donors' levels deeper than 0.1 eV were 0.4 eV from measured ones on average, and anion vacancies' 0.6 eV; formation energies were 0.5 eV off for Schottky and Frenkel pairs, nearly all in halides, and a like calculation of neutral oxygen vacancies was 0.8 eV off; those tests had no larger supercell."}, "notes": ["Charges from +2 to 0 were calculated, in a supercell of 63 atoms whose images lie 9.9 Å apart. There, at one mean-value k-point, away from Γ, VASP relaxed 13 defect structures with PBEsol, and then, with r²SCAN, the best at each charge that the defect held. A relaxation stops, often at its first step in the second functional, once it is predicted to gain under 4 meV more in the first or 8 meV in the second, and that gain is counted. One that runs out of steps may have up to 50 meV left. The size correction (after Kumagai and Oba) uses a static permittivity of 9.4 to 13.0 by axis.", "The remaining notes are on the crystal's structure and ground state.", "The gap of an oxide of Zn, Cd, In or tetravalent Sn in r²SCAN is often half the real one."], "caution": "Some of these results are doubtful; see the notes after them.", "structure": {"cell": {"a": 3.311, "c": 25.764}, "sites": [["Zn", "3a", 0, 0, 0], ["In", "3a", 0, 0, 0.2157], ["Ga", "3a", 0, 0, 0.4316], ["O", "3a", 0, 0, 0.0977], ["O", "3a", 0, 0, 0.3553], ["O", "3a", 0, 0, 0.5074], ["O", "3a", 0, 0, 0.9235]], "relaxed_in": "r²SCAN", "starting_structure": "a calculated one from the Materials Project"}, "values": {"host_band_gap_eV": 3.01, "stable_charges": [2, 1, 0], "further_charges_may_be_stable": true, "transition_levels": [{"charges": "+2/+1", "above_valence_band_eV": 1.42, "below_conduction_band_eV": 1.59}, {"charges": "+1/0", "above_valence_band_eV": 1.63, "below_conduction_band_eV": 1.38}], "formation_energy_with_fermi_level_at_valence_band_top_eV": {"+2": -2.39, "+1": -0.97, "0": 0.66}, "formation_energy_with_fermi_level_in_mid_gap_eV": 0.53, "growth_for_these_energies": {"favours_the_defect": "most", "chemical_potentials_from_elements_at_0_K_eV": {"Bi": 0.0, "In": -1.42}, "in_equilibrium_with": ["the phases into which the crystal would decompose, in its place", "solid In₂O₃ from the Materials Project", "solid Bi₂O₃ from the Materials Project"]}, "unpaired_electrons": {"+2": 0, "+1": 1, "0": 0}, "capture_of_a_carrier": {"charge_before": 2, "captures": "electron", "zero_phonon_line_eV": 1.59, "relaxation_energy_eV": 0.9, "mean_phonon_energy_meV": 61, "huang_rhys_factor": 14.6, "classical_barrier_to_nonradiative_capture_eV": 0.13, "emission_peak_if_radiative_eV": 0.69, "emission_width_at_300_K_eV": 0.61}}, "ground_state": {"method": "r²SCAN", "program": "our DFT code", "energy_above_hull_meV_per_atom": 22, "magnetic_order": "none"}, "notes_on_the_results": {"notes": ["Aligned by the mean electrostatic potential, HSE06's valence-band top lies 0.96 eV below r²SCAN's, and its conduction-band bottom 0.29 eV above r²SCAN's, whose gap is 1.76 eV with the supercell's settings. Unless it is said below, a deep level stays put while those edges move, so its depth changes by that edge's shift.", "With r²SCAN, VASP also relaxed the states that are stable or nearly so in a larger supercell, of 175 atoms whose images lie 12.8 Å apart, and corrected them likewise. That changed their energies by −0.01 eV at +2, −0.01 eV at +1 and −0.04 eV at 0. The results include those changes, while the structures, the relaxation that follows a capture and any other state's energy are the first cell's. Counting from the valence-band top, the first cell alone gave (+2/+1) at 1.42 eV; (+1/0) at 1.66 eV.", "At a charge of +2, it has 6 O at 2.14 Å, where In had 6 O at 2.19 Å. At a charge of +1, with one unpaired electron and 88% of the atoms' spin on six O and one Bi, it has 6 O at 2.25 Å, where In had 6 O at 2.19 Å. At a charge of 0, it has 6 O at 2.34 Å, where In had 6 O at 2.19 Å.", "These energies put the crystal 22 meV per atom above its competing phases of other formulas, which is within the functional's error, so it is taken as level with them, which narrows the chemical potentials' range or fixes them.", "At a charge of +2 the defect can capture an electron from the conduction-band bottom, which frees 1.59 eV. The atoms then move, by 1.5 amu^½ Å in mass-weighted distance, and give 0.90 eV to phonons, so the emission peaks at 0.69 eV. Of that relaxation, 0.29 eV is the correction for the cell's size, mostly for the ions' polarisation beyond it. The motion and its forces are only those within the cell. By the forces that set off that motion, the phonons' mean energy is 61 meV, and so the Huang–Rhys factor is 15. That makes the band 0.55 eV wide at half its height in the cold, and 0.61 eV at 300 K. The two states' parabolas cross 0.13 eV up, which is the classical barrier to capture without light. Any error in HSE06's gap passes into these energies. Stiff modes rule the phonons' mean energy, so the Huang–Rhys factor is a lower bound. In our tests in GaN, this method's emission peaks were 0.15 to 0.9 eV too low.", "Spin–orbit coupling is left out, and could move a level in the 6p shell of Bi by half an eV or more, though hardly one in its 6s shell. No run was made at a negative charge, since the search stops where PBEsol shows no level of the defect's own for more electrons, so such a state isn't ruled out.", "O₂ is taken as no richer than at 1000 K and 1 bar, and all else is at 0 K. With the Fermi level less than 1.20 eV above the valence-band top its energy is below zero, so it would form until it had pushed the Fermi level back.", "The charge +1 is stable by only 0.10 eV, which is within this method's error, so it may not be stable at all. Only the nearest neighbours are listed, so longer bonds may be left out. HSE06 often makes so wide a gap too narrow, by a few tenths of an eV or, in the widest, by over 2 eV, so levels may lie further from one edge or both than is given, and one just inside the true gap may be missed. The edges' error also passes into the formation energies of charged states, and of those with a shallow or localised carrier.", "The functionals r²SCAN and HSE06 agree that this defect can turn positive (a donor level), and that it is stable at a charge of +2, +1 and 0. A level counts here however deep it is, and needn't dope the crystal. Further charges may be stable in each. Of the levels that can be compared, (+1/0) differs most: r²SCAN and HSE06 put it 54% and 50% of the way up their gaps, and differ by 4% of the gap. These results aren't independent: the hybrid starts from r²SCAN's structures and spins and tries no other charge, and r²SCAN takes HSE06's band edges. The defect wasn't calculated in DD-RSH-CAM.", "Across a series of dopants on In's site in this crystal, r²SCAN, HSE06 and DD-RSH-CAM only partly agree on the trend of the levels that all three give as values. Among 10 dopants, 23 pairs of those levels have the same charges and lie at least 5% of the gap apart in some functional, and all three put 18 of these pairs in the same order. That leaves out any level that one of them doesn't settle, on which they may agree less. On whether a dopant can turn positive, negative, both or neither anywhere in the gap, they agree for 10 of the 11 whose stable charges all three give."]}, "run_times": {"this_property": ["Our DFT code, r²SCAN single point (7 atoms, 121 k-points): 4 s on 4 vCPUs (AMD EPYC).", "Our DFT code, HSE06 single point with band energies (7 atoms, 121 k-points, bands at 3 k-points): 31 s on 16 vCPUs (AMD EPYC).", "Our DFT code, r²SCAN single point with band energies (7 atoms, 432 k-points, bands at 4 k-points): 5 s on 4 vCPUs (AMD EPYC).", "Our DFT code, r²SCAN DFPT Γ-point phonons, permittivity and Born charges with their ground state (7 atoms, 256 k-points, further k-points of its own for the field's response): 15 s on 16 vCPUs (AMD EPYC).", "pydefect, finite-size charge corrections, 12 runs: 2 to 4 s each on 4 vCPUs, summing to 31 s.", "Its runs, timed or not, include those on the perfect crystal, and any on an element, but not those behind its hull of competing phases."]}}